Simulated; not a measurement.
{"formula": "As2O5", "space_group": "P2_12_12_1", "property": "relaxed structure and ground state", "method": {"name": "r²SCAN+rVV10", "program": "dft", "in_general": "The crystal is relaxed with density functional theory in a plane-wave PAW code, using r²SCAN+rVV10, with spin. That is r²SCAN, a meta-GGA functional, with the nonlocal rVV10 term for dispersion forces. DFT starts from a learned potential's guess (PET-MAD or PET-OMat) where that lies near the starting structure, and from the starting structure too where the guess goes far. A few collinear magnetic orders are tried wherever a moment survives, and the relaxation keeps the starting symmetry unless such an order lowers it. All this is at 0 K, for perfectly ordered crystals, without zero-point energy, spin–orbit coupling or a Hubbard U."}, "structure": {"cell": {"a": 4.637, "b": 8.389, "c": 8.688}, "sites": [["As", "4a", 0.1113, 0.0317, 0.2835], ["As", "4a", 0.1201, 0.6528, 0.9017], ["O", "4a", 0.0495, 0.0033, 0.4746], ["O", "4a", 0.0869, 0.3198, 0.5347], ["O", "4a", 0.1523, 0.115, 0.7498], ["O", "4a", 0.1881, 0.523, 0.3257], ["O", "4a", 0.2161, 0.2226, 0.2503]], "relaxed_in": "r²SCAN+rVV10", "starting_structure": "a measured one from the Crystallography Open Database", "before_relaxation": {"space_group": "P2_12_12_1", "cell": {"a": 4.626, "b": 8.45, "c": 8.646}, "sites": [["As", "4a", 0.116, 0.0326, 0.2836], ["As", "4a", 0.1216, 0.6525, 0.9015], ["O", "4a", 0.05, 0.0061, 0.4743], ["O", "4a", 0.0951, 0.3166, 0.5403], ["O", "4a", 0.1329, 0.1061, 0.7547], ["O", "4a", 0.1683, 0.5155, 0.3324], ["O", "4a", 0.2112, 0.2257, 0.251]]}}, "values": {"volume_Å3_per_atom": 12.07, "density_g_per_cm3": 4.52, "formation_energy_eV_per_atom": -1.265, "cohesive_energy_eV_per_atom": 4.17, "band_gap_eV": 2.67, "least_direct_gap_eV": 2.67, "magnetic_order": "none"}, "measured": ["Measured at an unlisted temperature: a = 4.626 Å, b = 8.450 Å and c = 8.646 Å (Jansen, Angewandte Chemie, 1977; COD 9012846). The relaxed volume is the same. In the measured cell, the relaxed fractional coordinates put every atom within 0.13 Å of its measured place."], "notes_on_the_results": {"notes": ["Relaxed As₂O₅: space group P2_12_12_1, 28 atoms in the primitive cell, 12.07 Å³ per atom, 4.52 g/cm³", "Neighbours: As1 has 4 O (1 at 1.67, 1 at 1.68 and 2 at 1.70 Å) [AsO₄ tetrahedron, angles 100 to 118°]. As2 has 6 O at 1.79 to 1.85 Å [AsO₆ octahedron, angles 83 to 97°]. O1, O2, O3, O4 and O5 have 2 As at 1.67 to 1.85 Å (122 to 135° apart).", "Formation energy: −1.265 eV per atom, from grey As (space group R-3m) and O₂ molecules.", "Magnetism: no moments survive from a start with parallel spins.", "Band gap (r²SCAN+rVV10): 2.67 eV, direct, at Γ. The valence bands are as high at a point near k = (0, 0.33, 0), to within 0.01 eV. Here k is in the reciprocal axes of the conventional cell."]}, "run_times": {"this_calculation": ["r²SCAN+rVV10 single point, 2 runs (28 atoms): 9 s (108 k-points) and 14 s (45 k-points, spin-polarised) on 16 vCPUs (AMD EPYC).", "r²SCAN+rVV10 relaxation (28 atoms, 45 k-points, 6 steps): 9 s on 16 vCPUs (AMD EPYC).", "r²SCAN+rVV10 single point with band energies, 2 runs (28 atoms, 45 k-points): 7 s (bands at 12 k-points) and 14 s (bands at 53 k-points) on 16 vCPUs (AMD EPYC).", "Together these used 14 vCPU-minutes."]}}